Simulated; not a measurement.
{"formula": "Sr2Ga", "space_group": "C2/m", "property": "relaxed structure and formation energy", "method": {"name": "r²SCAN+rVV10", "program": "dft", "known_error": "On layered crystals in our tests, it missed measured formation enthalpies by 0.08 eV per atom and volumes by 1.9% on average. Its competing phases and elements may have used one too. Put on one zero, their energies agreed within 0.13 meV per atom in nine of ten, but about one magnetic run in fifty ended in another state."}, "notes": ["A learned potential took the relaxation's first steps, and DFT finished it. No distortion of lower symmetry was looked for, except any that an order of spins or orbitals brings, so the crystal may be unstable against one.", "The hull is built from a list of measured and predicted phases of these elements, in the same method. Most of those were relaxed by a learned potential and then loosely by DFT, which in a few left the potential's cell as it was.", "The states at the Fermi level are averaged over about 0.1 eV.", "A label such as Sr1 counts that element's sites, in the structure's order."], "caution": "Some of these results are doubtful; see the notes after them.", "values": {"formation_energy_eV_per_atom": -0.337, "energy_above_hull_meV_per_atom": 8, "cohesive_energy_eV_per_atom": 2.64, "band_gap_eV": 0.0, "states_at_fermi_level_per_eV_per_atom": 0.5, "unenhanced_sommerfeld_coefficient_mJ_per_K2_per_mol_of_atoms": 1.17, "density_g_per_cm3": 3.44, "volume_Å3_per_atom": 39.36, "magnetic_order": "antiferromagnetic", "kind_of_order_is_decided_in_this_method": true, "net_moment_μB_per_formula_unit": 0.0, "dimensions_of_bonding": 2, "is_polar": false, "nearest_neighbours_Å": {"Ga–Ga": 2.7, "Sr–Ga": 3.27}, "neighbours": {"Sr1": "3 Ga (2 at 3.27 and 1 at 3.32 Å) and 9 Sr at 4.14 to 4.43 Å", "Sr2": "4 Ga (2 at 3.27, 1 at 3.38 and 1 at 3.67 Å) and 6 Sr (2 at 4.08, 2 at 4.14 and 2 at 4.17 Å)", "Ga": "2 Ga at 2.70 Å (110° apart) and 7 Sr at 3.27 to 3.67 Å"}, "lowest_mixture_of_other_formulas": [{"formula": "Sr8Ga7", "space_group": "P2_13", "share_of_atoms": 0.714, "formation_energy_eV_per_atom": -0.483, "structure_is_from": "the Materials Project"}, {"formula": "Sr", "share_of_atoms": 0.286}], "energy_above_that_mixture_meV_per_atom": 8}, "structure": {"cell": {"a": 16.431, "b": 4.426, "c": 6.62, "beta": 101.14}, "sites": [["Sr", "4i", 0.0852, 0, 0.2895], ["Sr", "4i", 0.3408, 0, 0.1774], ["Ga", "4i", 0.2659, 0, 0.6181]], "relaxed_in": "r²SCAN+rVV10", "before_relaxation": {"source": "a calculated one from the Alexandria database", "space_group": "C2/m", "cell": {"a": 16.599, "b": 4.505, "c": 6.614, "beta": 101.01}, "sites": [["Sr", "4i", 0.087, 0, 0.2937], ["Sr", "4i", 0.3402, 0, 0.177], ["Ga", "4i", 0.2661, 0, 0.6224]]}}, "notes_on_the_results": {"notes": ["The strongest bonds, judged by their lengths, form layers, and the shortest contact between those is Sr–Sr at 4.29 Å.", "The formation energy is relative to fcc Sr (ferromagnetic in r²SCAN+rVV10, unlike the real metal; the moments lower it by about 8 meV per atom) and α-Ga.", "Only estimates put some other structures of this formula higher, so one may still be lower. They rest partly on a stored DFT result in the DFT code's r²SCAN, shifted by a fit to the scale of the DFT code's r²SCAN+rVV10, and partly on a structure that a learned potential relaxed, and DFT didn't. The nearest are in space groups Pnma and P-62c, and are estimated to lie about 5 and 30 meV per atom higher.", "The relaxed crystal is itself among the listed phases, one from Alexandria.", "Only some starts reach its moments, and DFT often gives such a metal moments that the real one lacks, so this one's may not be real.", "The Sr–Sr contact of 4.29 Å isn't counted as a bond, but is at most 5% longer than the bonds in Sr metal, so the crystal's bonding may well be three-dimensional after all."]}, "run_times": {"relaxation_and_ground_state": ["The learned potential PET-MAD, first guess at the structure, which DFT may not use (6 atoms): 16 s on 4 vCPUs (AMD EPYC).", "r²SCAN+rVV10 single point, 2 runs (6 atoms): 10 s (162 k-points, light settings) and 23 s (48 k-points, spin-polarised) on 4 vCPUs (AMD EPYC).", "r²SCAN+rVV10 single point, 9 runs (spin-polarised, light settings): from 14 s (6 atoms, 162 k-points) to 45 s (12 atoms, 98 k-points) on 16 vCPUs (AMD EPYC), summing to 3.1 min.", "r²SCAN+rVV10 relaxation, 7 runs: from 19 s (6 atoms, 405 k-points, 4 steps) to 52 s (12 atoms, 84 k-points, spin-polarised, 6 steps) on 16 vCPUs (AMD EPYC), summing to 4.2 min.", "r²SCAN+rVV10 single point with band energies (12 atoms, 196 k-points, bands at 150 k-points, spin-polarised): 74 s on 16 vCPUs (AMD EPYC).", "Together these used 2.3 vCPU-hours."]}}